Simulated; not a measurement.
{"formula": "Ca2Cu5Au12", "space_group": "R-3m", "property": "Bader charges", "method": {"name": "r²SCAN, with Bader's analysis of the density", "program": "our DFT code", "known_error": "In our tests on over 100 crystals, our DFT code's and VASP's mean charges of an element differed by 0.01 e in the median, and by about 0.3 e at most, in perchlorates, where our DFT code's match a calculation with all the electrons."}, "notes": ["Sites are numbered by element in the order of the structure's list, and are given only where an element's atoms differ by 0.05 e or more.", "A Bader charge is not an oxidation state: in a salt it's usually smaller, and in an alloy it also counts how the atoms share the space.", "Our own script averages the atoms' charges, and gives any maximum of the density on a bond between two like atoms of a non-metal or metalloid to those atoms.", "Electrons between the atoms, as in an electride, count as an atom's unless the density has a maximum there.", "The values leave out spin–orbit coupling."], "structure": {"cell": {"a": 9.215, "c": 13.81}, "sites": [["Ca", "6c", 0, 0, 0.3406], ["Cu", "6c", 0, 0, 0.0922], ["Cu", "9d", 0.5, 0, 0.5], ["Au", "18f", 0.3039, 0, 0], ["Au", "18h", 0.1554, 0.8446, 0.1797]], "relaxed_in": "r²SCAN", "starting_structure": "a calculated one from the Alexandria database"}, "values": {"mean_charges_e": {"Ca": 1.52, "Cu": 0.29, "Au": -0.38}, "charges_of_unlike_sites_e": {"Cu1": 0.26, "Cu2": 0.31, "Au1": -0.35, "Au2": -0.4}, "mean_basin_volumes_Å3": {"Ca": 14.2, "Cu": 12.2, "Au": 20.8}}, "ground_state": {"method": "r²SCAN", "program": "our DFT code", "energy_above_hull_meV_per_atom": 44, "magnetic_order": "none"}, "run_times": {"this_property": ["Our DFT code, r²SCAN single point with Bader charges (19 atoms, 7×7×7 k-mesh): 33 s on 16 vCPUs (Intel Xeon)."]}}